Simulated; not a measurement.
{"formula": "Zn2CoBr6", "space_group": "Ibam", "property": "Bader charges", "method": {"name": "r²SCAN+U+rVV10 (U = 2.3 eV on Co), with Bader's analysis of the density", "program": "our DFT code", "known_error": "In our tests on over 100 crystals, our DFT code's and VASP's mean charges of an element differed by 0.01 e in the median, and by about 0.3 e at most, in perchlorates, where our DFT code's match a calculation with all the electrons."}, "notes": ["A Bader charge is not an oxidation state: in a salt it's usually smaller, and in an alloy it also counts how the atoms share the space.", "Our own script averages the atoms' charges, and gives any maximum of the density on a bond between two like atoms of a non-metal or metalloid to those atoms.", "The remaining notes are on the crystal's structure and ground state.", "In our tests on five chlorides and bromides, the gap in r²SCAN with a U was up to 1.5 eV too narrow.", "r²SCAN+U+rVV10 can choose the wrong magnetic order, or give one to a crystal that really has none."], "caution": "The crystal's structure or ground state is in some doubt; see the notes after the results.", "values": {"mean_charges_e": {"Zn": 1.03, "Co": 1.1, "Br": -0.53}, "mean_basin_volumes_Å3": {"Zn": 13.7, "Co": 13.8, "Br": 37.7}}, "structure": {"cell": {"a": 6.414, "b": 13.457, "c": 12.584}, "sites": [["Zn", "8j", 0.1017, 0.176, 0], ["Co", "4a", 0, 0, 0.25], ["Br", "8j", 0.2299, 0.346, 0], ["Br", "16k", 0.2487, 0.3973, 0.3427]], "relaxed_in": "r²SCAN+U+rVV10 (U = 2.3 eV on Co)", "starting_structure": "a calculated one from the Alexandria database"}, "ground_state": {"method": "r²SCAN+U+rVV10", "program": "our DFT code", "energy_above_hull_meV_per_atom": 38, "magnetic_order": "antiferromagnetic"}, "notes_on_the_results": {"notes": ["The remaining notes are on the crystal's structure and ground state.", "The crystal's relaxation moved far from the starting structure.", "The crystal's relaxation began in space group C2/c with 18 atoms in the primitive cell, and ended within 0.03 Å of the higher symmetry of space group Ibam."]}, "run_times": {"this_property": ["Our DFT code, r²SCAN+U+rVV10 single point with Bader charges (18 atoms, 80 k-points, spin-polarised): 86 s on 16 vCPUs (Intel Xeon)."]}}